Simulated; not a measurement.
{"formula": "CuAl2AsSe2", "space_group": "I-4m2", "property": "surface energy and band edges", "of": {"face": "(1 1 6)", "termination": "CuAl2AsSe2, with CuAl2AsSe2 at 1.98 Å beneath it as cut"}, "method": {"name": "r²SCAN on a slab, with HSE06 for the band edges that are marked so", "program": "dft", "known_error": "In our tests on ten faces, ionisation energies were on average 0.4 eV off in HSE06 and 0.8 in r²SCAN, and up to 1.1 and 1.7 too low (MgO), and seven faces' affinities 0.3 and 0.4 eV off on average, and up to 0.9 and 1.2; the surface energy is untested."}, "notes": ["The band edges are the crystal's own, and leave out the face's states in the gap.", "The cut breaks 3.0 Al–As (2.44 Å), 3.0 Al–Se (2.43 Å) and 3.0 Cu–Se (2.41 Å) bonds per nm², for the two new faces together.", "The slab is bare and stoichiometric. A learned potential (PET-OMat) chose its cut and starting positions, from which r²SCAN relaxed it, with its middle held. A reconstruction may have been missed.", "The remaining notes are on the crystal's structure and ground state.", "r²SCAN puts Cu's and Ag's filled d levels too high, so such a compound's gap is typically 0.6 to 1.1 eV too narrow, and can close."], "structure": {"cell": {"a": 3.954, "c": 16.907}, "sites": [["Cu", "2a", 0, 0, 0], ["Al", "4e", 0, 0, 0.3344], ["As", "2c", 0, 0.5, 0.25], ["Se", "4f", 0, 0.5, 0.5819]], "relaxed_in": "r²SCAN", "starting_structure": "a calculated one, made by putting other elements into a structure from the Materials Project or the Crystallography Open Database and relaxing it with the learned potential PET-OMat", "slab": {"atoms": 54, "thickness_A": 17.9, "surface_cell": {"a": 5.59, "b": 11.91, "gamma": 90.0}}}, "values": {"surface_energy_J_per_m2": 0.6, "ionisation_energy_eV": 5.05, "electron_affinity_eV": 3.9, "ionisation_energy_hse06_eV": 5.64, "electron_affinity_hse06_eV": 3.81, "gap_at_face_eV": 0.97, "empty_surface_states_below_conduction_bottom_eV": 0.17, "tensile_surface_stress_averaged_over_directions_N_per_m": 0.5, "outer_atoms_move_out_from_slab_middle_A": {"Se": {"least": 0.04, "greatest": 0.34}, "Al": -0.55, "As": 0.21, "Cu": -0.59}}, "ground_state": {"method": "r²SCAN", "program": "dft", "energy_above_hull_meV_per_atom": 13, "magnetic_order": "none"}, "run_times": {"this_property": ["The learned potential PET-OMat, first guess at the structure, which DFT may not use (6 atoms): 14 s on 4 vCPUs (Intel Xeon).", "The learned potential PET-OMat, screening and relaxations of candidate slabs, 3 runs (at most 128 atoms): from 25 s (1 face) to 6.2 min (13 faces) on 16 vCPUs, summing to 7.8 min.", "r²SCAN relaxation in a fixed cell (24 atoms, 9 k-points, cell with vacuum, 4 steps): 25 s on 4 vCPUs (AMD EPYC).", "r²SCAN relaxation in a fixed cell, 6 runs (cell with vacuum): from 17 s (36 atoms, 9 k-points, 2 steps) to 3.0 min (54 atoms, 30 k-points, 6 steps) on 16 vCPUs (AMD EPYC), summing to 7.1 min.", "r²SCAN single point, 6 runs: from 12 s (6 atoms, 104 k-points) to 58 s (36 atoms, 16 k-points, cell with vacuum) on 4 vCPUs (AMD EPYC), summing to 3.0 min.", "r²SCAN single point, 6 runs: from 25 s (36 atoms, 8 k-points, cell with vacuum) to 2.6 min (54 atoms, 56 k-points, cell with vacuum) on 16 vCPUs (AMD EPYC), summing to 6.8 min.", "r²SCAN single point with band energies, 3 runs (cell with vacuum): from 45 s (36 atoms, 16 k-points, bands at 28 k-points) to 3.4 min (54 atoms, 56 k-points, bands at 21 k-points) on 16 vCPUs (AMD EPYC), summing to 5.7 min.", "r²SCAN single point with band energies, 2 runs (6 atoms, bands at 1 k-point): 9 s (64 k-points) and 10 s (147 k-points) on 4 vCPUs (AMD EPYC).", "HSE06 single point with band energies (6 atoms, 147 k-points, bands at 3 k-points): 35 s on 16 vCPUs (AMD EPYC).", "HSE06 single point, 3 runs (cell with vacuum): from 3.0 min (24 atoms, 9 k-points) to 56 min (36 atoms, 12 k-points) on 16 vCPUs (AMD EPYC), summing to 83 min.", "Together these used 30 vCPU-hours.", "These runs were for 3 cuts of its faces together."]}}